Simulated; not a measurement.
{"series": "The resistivity of foreign atoms on the Al site of Al2Lu", "what_changes": "the foreign element", "about": "These values are gathered from the members' own records, and the series may have further members that aren't given here. A pair of members is compared in the methods that have both. The methods disagree on it if two put it in opposite orders, each by more than any stated margin, and it's otherwise too close to tell if one is within that margin. Signs are counted likewise. A percentage is null where the mean size is within the margin. Agreement between methods doesn't show that they're right.", "quantities": [{"quantity": "the added resistivity in the dilute limit, in µΩ·cm per at.%, as a mean over directions", "methods_and_checks": ["The cold residual resistivity of a lone relaxed defect, by plane-wave PAW DFT, with no spin–orbit coupling. This method passed its lab check on elemental metals. The main method differed from the measured residual resistivities of 67 solutes and vacancies, in 12 elemental metals, by 30% on average, where our limit for passing is 35%. The 6 vacancies were off by a factor of 1.6 on average (5 too high), and the 12 solutes in cobalt by a factor of 1.6 on average (11 too low). The worst was a magnetic solute, too low by a factor of 4.9 in r²SCAN, but within a quarter in three other functionals. The main method differed from 6 less certain values, among them Ru's only two, by a factor of 2.3 on average. We found no measurement for Rh, Ir or a compound."], "members": [{"member": "C bound to a vacancy on the Al site", "r²SCAN": 25.1, "PBEsol": 24.4, "RPBE": 24.0, "LAK": 25.2}, {"member": "N bound to a vacancy on the Al site", "r²SCAN": 46.0, "PBEsol": 44.9, "RPBE": 43.8, "LAK": 45.6}, {"member": "O bound to a vacancy on the Al site", "r²SCAN": 36.5, "PBEsol": 35.9, "RPBE": 34.7, "LAK": 36.1}, {"member": "Cl bound to a vacancy on the Al site", "r²SCAN": 30.4, "PBEsol": 30.1, "RPBE": 29.2, "LAK": 30.1}], "agreement": {"margin": 0.1, "all methods": {"on_each_member's_sign": {"agree": 4, "disagree": 0}, "on_each_pair's_order": {"agree": 6, "disagree": 0}}, "PBEsol against r²SCAN": {"on_each_member's_sign": {"agree": 4, "disagree": 0}, "on_each_pair's_order": {"agree": 6, "disagree": 0}, "mean_difference": -0.675, "mean_absolute_difference_as_percent_of_the_mean_size": 2.0, "mean_absolute_difference_in_changes_between_members_as_percent_of_their_mean_size": 3.6}, "RPBE against r²SCAN": {"on_each_member's_sign": {"agree": 4, "disagree": 0}, "on_each_pair's_order": {"agree": 6, "disagree": 0}, "mean_difference": -1.58, "mean_absolute_difference_as_percent_of_the_mean_size": 4.6, "mean_absolute_difference_in_changes_between_members_as_percent_of_their_mean_size": 5.7}, "LAK against r²SCAN": {"on_each_member's_sign": {"agree": 4, "disagree": 0}, "on_each_pair's_order": {"agree": 6, "disagree": 0}, "mean_difference": -0.25, "mean_absolute_difference_as_percent_of_the_mean_size": 0.9, "mean_absolute_difference_in_changes_between_members_as_percent_of_their_mean_size": 2.3}}}]}